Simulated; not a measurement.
{"formula": "La2CoGeN", "space_group": "P2_1/m", "property": "plasma frequency and Fermi velocity", "method": {"name": "r²SCAN", "program": "The DFT code and BoltzTraP2 26.3.1", "known_error": "In our tests on 28 metals, its plasma frequencies missed the measured ones by 13% in the median and were mostly too high, most of all in the magnets Fe and FeSn, at 1.7 and 2.6 times the measured."}, "notes": ["BoltzTraP2 interpolated the bands from 270 irreducible k-points. The sums over the Fermi surface are at 300 K, without spin–orbit coupling. The plasma frequency is Drude's, unscreened. All electrons are taken to have one mean free path λ, which isn't calculated. Correlations that make electrons heavier are left out.", "These are the figures of the magnetic order that is given, and can change much with that order.", "The remaining notes are on the crystal's structure and ground state.", "r²SCAN can give a metal moments that are too large, or that the real one lacks, and can choose the wrong order.", "r²SCAN puts the magnetic metals Cr, Fe and Co too low in energy beside many of their compounds, so this crystal's energy above the hull may be too high."], "structure": {"cell": {"a": 6.504, "b": 3.995, "c": 8.535, "beta": 108.97}, "sites": [["La", "2e", 0.2151, 0.25, 0.3886], ["La", "2e", 0.2197, 0.25, 0.9637], ["Co", "2e", 0.5313, 0.25, 0.7521], ["Ge", "2e", 0.6789, 0.25, 0.3019], ["N", "2e", 0.8292, 0.25, 0.8323]], "relaxed_in": "r²SCAN", "starting_structure": "a calculated one from the Alexandria database"}, "values": {"plasma_frequency_eV": 2.11, "rms_fermi_velocity_1e5_m_per_s": 2.63, "resistivity_times_mean_free_path_1e-16_ohm_m2": 33.0, "lowest_plasma_frequency_eV": 1.27, "highest_plasma_frequency_eV": 3.14, "resistivity_times_mean_free_path_along_best_axis_1e-16_ohm_m2": 17.0, "resistivity_times_mean_free_path_along_worst_axis_1e-16_ohm_m2": 70.7, "spin_polarisation_of_current_percent": 2}, "ground_state": {"method": "r²SCAN", "program": "dft", "energy_above_hull_meV_per_atom": 90, "magnetic_order": "ferromagnetic"}, "notes_on_the_results": {"notes": ["The plasma frequency is 3.14 eV along b, 1.37 at 2° from [10−1] and 1.27 at 14° from [101], with a root mean square of 2.11.", "The resistivity times λ is 17.0 × 10⁻¹⁶ Ω m² along b, 55.5 at 19° from c and 70.7 at 19° from the normal to the bc plane, with a harmonic mean of 33.0.", "The mean plasma frequency is 1.51 eV for the majority spin and 1.47 eV for the minority spin, which add in squares. In these sums the two spins have 0.12 and 0.39 states per eV and atom, with root-mean-square velocities of 3.83 and 2.11 × 10⁵ m/s. With one relaxation time, the current's spin polarisation is 2%, in favour of the majority spin."]}, "run_times": {"this_property": ["r²SCAN single point with band energies, 3 runs (10 atoms, 432 k-points, spin-polarised): from 33 s (bands at 270 k-points) to 66 s (bands at 320 k-points) on 16 vCPUs (AMD EPYC), summing to 2.2 min.", "BoltzTraP2, band interpolation and Boltzmann transport, 2 runs (10 atoms, 13 bands): 5 s (104 irreducible k-points) and 6 s (270 irreducible k-points) on 4 vCPUs.", "Together these used 36 vCPU-minutes."]}}